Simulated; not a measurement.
{"formula": "K2CrO4", "space_group": "Pnma", "property": "the optical frequencies, with the atoms that move in each", "method": {"name": "lattice dynamics at Γ, starting from the crystal as relaxed in rVV10", "program": "VASP 6.6.1", "run_in": "rVV10", "as_run": ["VASP calculated the vibrations at Γ from displacements in rVV10, for the relaxed crystal."], "in_general": "The harmonic frequencies at the zone centre of the primitive cell are calculated in the ground state's own method and magnetic order, for a metal or an insulator. They leave out the longitudinal shift, anharmonicity and the rest of the zone, so they can't show that a crystal is stable. Against 15 or more crystals' measurements, r²SCAN's and HSE06's highest frequency was typically 2 or 3% off, more if soft. Our DFT code gives the force constants, or VASP the forces on displaced atoms, from which our own scripts take them. The scripts impose the crystal's symmetry and the acoustic sum rule, and find the modes."}, "notes": ["VASP calculated the vibrations at Γ from displacements in rVV10, for the relaxed crystal."], "values": {"lowest_optical_vibration_at_Γ_in_cm⁻¹": 27, "highest_vibration_at_Γ_without_the_longitudinal_shift_in_cm⁻¹": 928}, "structure": {"cell": {"a": 7.632, "b": 5.853, "c": 10.34}, "sites": [["K", "4c", 0.0149, 0.25, 0.1977], ["K", "4c", 0.3363, 0.25, 0.9136], ["Cr", "4c", 0.2703, 0.25, 0.5779], ["O", "4c", 0.2005, 0.25, 0.4247], ["O", "4c", 0.4879, 0.25, 0.5831], ["O", "8d", 0.1924, 0.018, 0.6513]], "relaxed_in": "rVV10", "starting_structure": "a measured one from the Crystallography Open Database"}, "notes_on_the_results": {"notes": ["Optical vibrations at Γ in cm⁻¹, each with the element that has the largest share of its kinetic energy: 27 (59% O), 34 (91% O), 38 (61% O), 48 (94% O), 50 (60% O), 56 (61% O), 61 (37% O), 64 (64% O), 72 (52% K), 77 (67% O), 88 (40% O), 89 (81% K), 90 (37% K), 92 (85% O), 93 (70% K), 96 (44% O), 98 (74% K), 99 (78% K), 108 (68% K), 109 (75% O), 113 (91% O), 115 (60% O), 115 (66% K), 115 (74% K), 117 (39% K), 122 (54% O), 123 (64% K), 124 (62% O), 125 (79% O), 127 (82% K), 138 (59% K), 142 (93% K), 143 (65% K), 143 (58% K), 148 (68% K), 150 (80% K), 152 (69% K), 155 (61% K), 162 (76% K), 166 (86% K), 166 (79% K), 174 (65% K), 180 (61% K), 184 (88% K), 186 (79% K), 333 (100% O), 336 (99% O), 340 (100% O), 340 (99% O), 342 (99% O), 344 (100% O), 346 (99% O), 352 (100% O), 377 (75% O), 379 (75% O), 381 (74% O), 381 (76% O), 383 (77% O), 384 (76% O), 384 (77% O), 389 (77% O), 395 (77% O), 397 (79% O), 399 (80% O), 400 (77% O), 860 (87% O), 863 (96% O), 863 (99% O), 864 (99% O), 869 (79% O), 877 (67% O), 877 (67% O), 878 (67% O), 879 (67% O), 881 (71% O), 883 (68% O), 885 (68% O), 900 (67% O), 903 (68% O), 915 (67% O), 928 (69% O). In a polar crystal these are the transverse frequencies.", "Each element's frequency in cm⁻¹, if one of its atoms moved in every primitive cell, all in step, with the other atoms held, as a root mean square over sites and directions: K 131, Cr 547 and O 497. The root mean square of all the frequencies at Γ, with the three acoustic ones as zero, is 435 cm⁻¹."]}, "run_times": {"this_calculation": ["VASP, rVV10 forces in one displaced cell for Γ phonons, 26 runs (28 atoms, 36 k-points): 4.4 to 13 min each on 16 vCPUs, summing to 3.5 h."]}}